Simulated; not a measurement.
{"formula": "SrZn(OH)4·H2O", "space_group": "P-1", "property": "band gap under pressure", "method": {"name": "r²SCAN, from cells of slightly less and more volume with the shape and atoms relaxed, at 0 K", "program": "dft", "known_error": "In our tests of r²SCAN on nine mostly stiff crystals without moments, the gap's dE/d ln V was on average 1.0 eV from the measured one and its dE/dP 7 meV per GPa, though a soft crystal's error per GPa can be many times that."}, "notes": ["The remaining notes are on the crystal's structure and ground state.", "The gap in r²SCAN is typically 20 to 30% too narrow, by our tests."], "structure": {"cell": {"a": 6.166, "b": 6.324, "c": 7.764, "alpha": 74.98, "beta": 65.69, "gamma": 71.86}, "sites": [["Sr", "2i", 0.058, 0.4071, 0.2523], ["Zn", "2i", 0.4049, 0.7608, 0.23], ["O", "2i", 0.1771, 0.7861, 0.106], ["O", "2i", 0.1829, 0.8961, 0.7098], ["O", "2i", 0.247, 0.3256, 0.9091], ["O", "2i", 0.2805, 0.5144, 0.4307], ["O", "2i", 0.3341, 0.0324, 0.3393], ["H", "2i", 0.0511, 0.017, 0.7782], ["H", "2i", 0.1813, 0.1985, 0.9255], ["H", "2i", 0.236, 0.8129, 0.9682], ["H", "2i", 0.234, 0.9575, 0.5692], ["H", "2i", 0.4194, 0.3987, 0.4448], ["H", "2i", 0.49, 0.0598, 0.3182]], "relaxed_in": "r²SCAN", "starting_structure": "a calculated one from the Materials Project"}, "values": {"gap_slope_with_pressure_meV_per_GPa": 46.8, "gap_slope_with_log_volume_eV": -1.72, "least_direct_gap_slope_with_log_volume_eV": -1.62, "hydrostatic_bulk_modulus_GPa": 36.7}, "ground_state": {"method": "r²SCAN", "program": "dft", "energy_above_hull_meV_per_atom": 0, "band_gap_eV": 4.21, "magnetic_order": "none"}, "notes_on_the_results": {"notes": ["With 2% less and more volume (steps of 0.02 in ln V), and the shape and atoms relaxed, the pressure changes by +0.74 and −0.73 GPa, which is a bulk modulus of 36.7 GPa. Each 1% of volume changes a by 0.13%, b by 0.50% and c by 0.16%, and the angles too.", "The r²SCAN gap changes by +32 meV when squeezed and by −36 meV when stretched, so dE/d ln V is −1.72 eV and dE/dP is 46.8 meV per GPa.", "The least direct gap changes by +32 meV when squeezed and by −33 meV when stretched, so its dE/d ln V is −1.62 eV and its dE/dP is 44.1 meV per GPa."]}, "run_times": {"this_property": ["r²SCAN relaxation in a fixed cell, 11 runs (26 atoms, 144 k-points): from 17 s (3 steps) to 38 s (5 steps) on 16 vCPUs (AMD EPYC), summing to 5.0 min.", "r²SCAN single point with band energies, 3 runs (26 atoms, bands at 68 k-points): from 9 s (48 k-points) to 11 s (45 k-points) on 16 vCPUs (AMD EPYC), summing to 31 s.", "Together these used 89 vCPU-minutes."]}}